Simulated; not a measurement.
{"formula": "Ti2(SO4)3", "space_group": "P-1", "property": "shifts of the vibrations at Γ with pressure", "method": {"name": "harmonic modes at Γ, from force constants by displacements in r²SCAN+U, in cells with 2% less and more volume, with the shape and atoms relaxed, in the same magnetic order", "program": "The DFT code, with our own scripts for the modes and their slopes", "known_error": "We haven't tested a magnet's slopes against measurement, but in 14 insulators without moments, half of 62 measured slopes, all under 10 cm⁻¹ per GPa, were met within 0.4."}, "notes": ["A Grüneisen parameter is −d ln ν/d ln V, and a slope is that times the frequency over the bulk modulus, both at zero pressure and 0 K.", "In our tests, two codes' Grüneisen parameters differed by up to 0.15 for lines above 170 cm⁻¹, and mostly by up to 0.4 for those from 90 to 150, and none under 90 was compared. For a line near 90 cm⁻¹ that pressure softens fast, they were −5.9 and −4.4.", "Polar modes are taken at their transverse frequencies.", "The cell's angles change too, so the axes' changes needn't add up to the volume's.", "The remaining notes are on the crystal's structure and ground state.", "r²SCAN+U can choose the wrong magnetic order, or give one to a crystal that really has none.", "A U can give moments to a compound with one d electron that really has none, as it does the metal SrVO₃, and VO₂, whose ions really pair.", "With a U, an order of the d orbitals can distort a crystal far more than it really does."], "caution": "Some of these results are doubtful; see the notes after them.", "structure": {"cell": {"a": 8.4, "b": 8.406, "c": 8.924, "alpha": 62.94, "beta": 62.1, "gamma": 60.76}, "sites": [["Ti", "2i", 0.1438, 0.1425, 0.068], ["Ti", "2i", 0.3526, 0.3543, 0.4474], ["S", "2i", 0.0325, 0.4677, 0.2471], ["S", "2i", 0.2524, 0.9631, 0.7497], ["S", "2i", 0.4512, 0.7551, 0.2557], ["O", "2i", 0.02, 0.62, 0.0794], ["O", "2i", 0.1136, 0.2809, 0.2156], ["O", "2i", 0.1171, 0.893, 0.762], ["O", "2i", 0.1598, 0.4769, 0.3101], ["O", "2i", 0.1601, 0.5143, 0.6202], ["O", "2i", 0.2042, 0.9848, 0.9234], ["O", "2i", 0.2339, 0.1514, 0.6142], ["O", "2i", 0.2622, 0.8891, 0.2363], ["O", "2i", 0.3949, 0.2007, 0.907], ["O", "2i", 0.4511, 0.83, 0.7054], ["O", "2i", 0.465, 0.7685, 0.4083], ["O", "2i", 0.4657, 0.5593, 0.2892]], "relaxed_in": "r²SCAN+U (U = 1.4 eV on Ti)", "starting_structure": "a calculated one from the Materials Project"}, "values": {"highest_mode_slope_cm-1_per_GPa": 0.9, "highest_mode_gruneisen_parameter": 0.03, "least_gruneisen_parameter_of_modes_from_50_cm-1": null, "modes": [{"frequency_cm-1": 50, "symmetry": "Ag", "allowed_in": "Raman", "gruneisen_parameter": null, "slope_cm-1_per_GPa": null, "kinetic_energy_and_motion": "O 91%; turns SO₄ groups"}, {"frequency_cm-1": 70, "symmetry": "Ag", "allowed_in": "Raman", "gruneisen_parameter": null, "slope_cm-1_per_GPa": null, "kinetic_energy_and_motion": "O 88%; turns SO₄ groups"}, {"frequency_cm-1": 81, "symmetry": "Au", "allowed_in": "infrared", "gruneisen_parameter": null, "slope_cm-1_per_GPa": null, "kinetic_energy_and_motion": "O 86%; turns SO₄ groups"}, {"frequency_cm-1": 102, "symmetry": "Au", "allowed_in": "infrared", "gruneisen_parameter": null, "slope_cm-1_per_GPa": null, "kinetic_energy_and_motion": "O 86%; turns SO₄ groups"}, {"frequency_cm-1": 109, "symmetry": "Ag", "allowed_in": "Raman", "gruneisen_parameter": null, "slope_cm-1_per_GPa": null, "kinetic_energy_and_motion": "O 78%, Ti 16%; turns SO₄ groups"}, {"frequency_cm-1": 109, "symmetry": "Au", "allowed_in": "infrared", "gruneisen_parameter": null, "slope_cm-1_per_GPa": null, "kinetic_energy_and_motion": "O 87%; turns SO₄ groups"}, {"frequency_cm-1": 111, "symmetry": "Ag", "allowed_in": "Raman", "gruneisen_parameter": -0.1, "slope_cm-1_per_GPa": -0.4, "kinetic_energy_and_motion": "O 72%, S 21%; shifts SO₄ groups"}, {"frequency_cm-1": 114, "symmetry": "Ag", "allowed_in": "Raman", "gruneisen_parameter": -0.7, "slope_cm-1_per_GPa": -1.9, "kinetic_energy_and_motion": "O 69%, S 19%; shifts SO₄ groups"}, {"frequency_cm-1": 126, "symmetry": "Ag", "allowed_in": "Raman", "gruneisen_parameter": null, "slope_cm-1_per_GPa": null, "kinetic_energy_and_motion": "O 81%; turns SO₄ groups"}, {"frequency_cm-1": 129, "symmetry": "Au", "allowed_in": "infrared", "gruneisen_parameter": null, "slope_cm-1_per_GPa": null, "kinetic_energy_and_motion": "O 75%, S 22%; shifts SO₄ groups"}, {"frequency_cm-1": 130, "symmetry": "Ag", "allowed_in": "Raman", "gruneisen_parameter": null, "slope_cm-1_per_GPa": null, "kinetic_energy_and_motion": "O 76%, S 16%"}, {"frequency_cm-1": 132, "symmetry": "Au", "allowed_in": "infrared", "gruneisen_parameter": 1.3, "slope_cm-1_per_GPa": 4.1, "kinetic_energy_and_motion": "O 73%, S 20%; shifts SO₄ groups"}, {"frequency_cm-1": 142, "symmetry": "Ag", "allowed_in": "Raman", "gruneisen_parameter": 1.3, "slope_cm-1_per_GPa": 4.7, "kinetic_energy_and_motion": "O 71%"}, {"frequency_cm-1": 147, "symmetry": "Ag", "allowed_in": "Raman", "gruneisen_parameter": 0.6, "slope_cm-1_per_GPa": 2.3, "kinetic_energy_and_motion": "O 53%, Ti 25%, S 22%; shifts SO₄ groups"}, {"frequency_cm-1": 147, "symmetry": "Au", "allowed_in": "infrared", "gruneisen_parameter": null, "slope_cm-1_per_GPa": null, "kinetic_energy_and_motion": "O 75%, S 19%; shifts SO₄ groups"}, {"frequency_cm-1": 152, "symmetry": "Ag", "allowed_in": "Raman", "gruneisen_parameter": 0.1, "slope_cm-1_per_GPa": 0.3, "kinetic_energy_and_motion": "O 56%, Ti 24%, S 21%"}, {"frequency_cm-1": 158, "symmetry": "Ag", "allowed_in": "Raman", "gruneisen_parameter": 0.9, "slope_cm-1_per_GPa": 3.5, "kinetic_energy_and_motion": "O 80%; turns SO₄ groups"}, {"frequency_cm-1": 161, "symmetry": "Au", "allowed_in": "infrared", "gruneisen_parameter": null, "slope_cm-1_per_GPa": null, "kinetic_energy_and_motion": "O 69%, Ti 24%"}, {"frequency_cm-1": 164, "symmetry": "Ag", "allowed_in": "Raman", "gruneisen_parameter": 0.9, "slope_cm-1_per_GPa": 3.6, "kinetic_energy_and_motion": "O 48%, Ti 27%, S 25%; shifts SO₄ groups"}, {"frequency_cm-1": 166, "symmetry": "Ag", "allowed_in": "Raman", "gruneisen_parameter": 1.7, "slope_cm-1_per_GPa": 6.8, "kinetic_energy_and_motion": "O 71%"}, {"frequency_cm-1": 166, "symmetry": "Au", "allowed_in": "infrared", "gruneisen_parameter": 0.3, "slope_cm-1_per_GPa": 1.3, "kinetic_energy_and_motion": "O 82%; turns SO₄ groups"}, {"frequency_cm-1": 177, "symmetry": "Au", "allowed_in": "infrared", "gruneisen_parameter": null, "slope_cm-1_per_GPa": null, "kinetic_energy_and_motion": "O 94%; turns SO₄ groups"}, {"frequency_cm-1": 178, "symmetry": "Ag", "allowed_in": "Raman", "gruneisen_parameter": 1.38, "slope_cm-1_per_GPa": 6.0, "kinetic_energy_and_motion": "O 87%; turns SO₄ groups"}, {"frequency_cm-1": 187, "symmetry": "Au", "allowed_in": "infrared", "gruneisen_parameter": null, "slope_cm-1_per_GPa": null, "kinetic_energy_and_motion": "O 85%; turns SO₄ groups"}, {"frequency_cm-1": 191, "symmetry": "Ag", "allowed_in": "Raman", "gruneisen_parameter": 3.42, "slope_cm-1_per_GPa": 16.1, "kinetic_energy_and_motion": "O 84%"}, {"frequency_cm-1": 194, "symmetry": "Au", "allowed_in": "infrared", "gruneisen_parameter": 1.13, "slope_cm-1_per_GPa": 5.4, "kinetic_energy_and_motion": "O 87%; turns SO₄ groups"}, {"frequency_cm-1": 204, "symmetry": "Au", "allowed_in": "infrared", "gruneisen_parameter": -0.31, "slope_cm-1_per_GPa": -1.6, "kinetic_energy_and_motion": "O 86%; turns SO₄ groups"}, {"frequency_cm-1": 226, "symmetry": "Ag", "allowed_in": "Raman", "gruneisen_parameter": -0.81, "slope_cm-1_per_GPa": -4.5, "kinetic_energy_and_motion": "O 88%; turns SO₄ groups"}, {"frequency_cm-1": 231, "symmetry": "Au", "allowed_in": "infrared", "gruneisen_parameter": -0.05, "slope_cm-1_per_GPa": -0.3, "kinetic_energy_and_motion": "O 80%"}, {"frequency_cm-1": 237, "symmetry": "Ag", "allowed_in": "Raman", "gruneisen_parameter": null, "slope_cm-1_per_GPa": null, "kinetic_energy_and_motion": "O 73%, Ti 16%"}, {"frequency_cm-1": 246, "symmetry": "Au", "allowed_in": "infrared", "gruneisen_parameter": 0.98, "slope_cm-1_per_GPa": 6.0, "kinetic_energy_and_motion": "O 78%, S 17%; shifts SO₄ groups"}, {"frequency_cm-1": 260, "symmetry": "Ag", "allowed_in": "Raman", "gruneisen_parameter": 0.89, "slope_cm-1_per_GPa": 5.7, "kinetic_energy_and_motion": "Ti 57%, O 38%"}, {"frequency_cm-1": 273, "symmetry": "Au", "allowed_in": "infrared", "gruneisen_parameter": 0.43, "slope_cm-1_per_GPa": 2.9, "kinetic_energy_and_motion": "O 62%, Ti 22%, S 16%"}, {"frequency_cm-1": 276, "symmetry": "Au", "allowed_in": "infrared", "gruneisen_parameter": 1.12, "slope_cm-1_per_GPa": 7.7, "kinetic_energy_and_motion": "Ti 48%, O 43%"}, {"frequency_cm-1": 282, "symmetry": "Au", "allowed_in": "infrared", "gruneisen_parameter": 0.79, "slope_cm-1_per_GPa": 5.5, "kinetic_energy_and_motion": "Ti 60%, O 36%"}, {"frequency_cm-1": 298, "symmetry": "Ag", "allowed_in": "Raman", "gruneisen_parameter": 0.39, "slope_cm-1_per_GPa": 2.9, "kinetic_energy_and_motion": "O 67%, S 17%, Ti 16%; shifts SO₄ groups"}, {"frequency_cm-1": 313, "symmetry": "Ag", "allowed_in": "Raman", "gruneisen_parameter": 0.83, "slope_cm-1_per_GPa": 6.4, "kinetic_energy_and_motion": "Ti 54%, O 43%; stretches Ti–O"}, {"frequency_cm-1": 316, "symmetry": "Ag", "allowed_in": "Raman", "gruneisen_parameter": 0.92, "slope_cm-1_per_GPa": 7.2, "kinetic_energy_and_motion": "Ti 55%, O 40%; stretches Ti–O"}, {"frequency_cm-1": 320, "symmetry": "Au", "allowed_in": "infrared", "gruneisen_parameter": 0.85, "slope_cm-1_per_GPa": 6.7, "kinetic_energy_and_motion": "Ti 56%, O 39%; stretches Ti–O"}, {"frequency_cm-1": 322, "symmetry": "Au", "allowed_in": "infrared", "gruneisen_parameter": 0.67, "slope_cm-1_per_GPa": 5.3, "kinetic_energy_and_motion": "Ti 58%, O 39%"}, {"frequency_cm-1": 324, "symmetry": "Ag", "allowed_in": "Raman", "gruneisen_parameter": 0.77, "slope_cm-1_per_GPa": 6.1, "kinetic_energy_and_motion": "Ti 51%, O 44%"}, {"frequency_cm-1": 331, "symmetry": "Au", "allowed_in": "infrared", "gruneisen_parameter": 0.89, "slope_cm-1_per_GPa": 7.2, "kinetic_energy_and_motion": "Ti 50%, O 48%; stretches Ti–O"}, {"frequency_cm-1": 333, "symmetry": "Ag", "allowed_in": "Raman", "gruneisen_parameter": 1.16, "slope_cm-1_per_GPa": 9.5, "kinetic_energy_and_motion": "Ti 52%, O 44%; stretches Ti–O"}, {"frequency_cm-1": 342, "symmetry": "Ag", "allowed_in": "Raman", "gruneisen_parameter": 0.74, "slope_cm-1_per_GPa": 6.2, "kinetic_energy_and_motion": "Ti 62%, O 34%"}, {"frequency_cm-1": 342, "symmetry": "Au", "allowed_in": "infrared", "gruneisen_parameter": 0.78, "slope_cm-1_per_GPa": 6.6, "kinetic_energy_and_motion": "Ti 62%, O 36%"}, {"frequency_cm-1": 423, "symmetry": "Au", "allowed_in": "infrared", "gruneisen_parameter": 0.68, "slope_cm-1_per_GPa": 7.0, "kinetic_energy_and_motion": "O 98%; bends SO₄ groups"}, {"frequency_cm-1": 429, "symmetry": "Au", "allowed_in": "infrared", "gruneisen_parameter": 0.24, "slope_cm-1_per_GPa": 2.5, "kinetic_energy_and_motion": "O 97%; bends SO₄ groups"}, {"frequency_cm-1": 437, "symmetry": "Ag", "allowed_in": "Raman", "gruneisen_parameter": 0.27, "slope_cm-1_per_GPa": 2.9, "kinetic_energy_and_motion": "O 96%; bends SO₄ groups"}, {"frequency_cm-1": 440, "symmetry": "Ag", "allowed_in": "Raman", "gruneisen_parameter": 0.59, "slope_cm-1_per_GPa": 6.3, "kinetic_energy_and_motion": "O 95%; bends SO₄ groups"}, {"frequency_cm-1": 444, "symmetry": "Au", "allowed_in": "infrared", "gruneisen_parameter": 0.31, "slope_cm-1_per_GPa": 3.4, "kinetic_energy_and_motion": "O 97%; bends SO₄ groups"}, {"frequency_cm-1": 451, "symmetry": "Ag", "allowed_in": "Raman", "gruneisen_parameter": 0.38, "slope_cm-1_per_GPa": 4.2, "kinetic_energy_and_motion": "O 97%; bends SO₄ groups"}, {"frequency_cm-1": 452, "symmetry": "Au", "allowed_in": "infrared", "gruneisen_parameter": 0.22, "slope_cm-1_per_GPa": 2.5, "kinetic_energy_and_motion": "O 95%; bends SO₄ groups"}, {"frequency_cm-1": 456, "symmetry": "Au", "allowed_in": "infrared", "gruneisen_parameter": 0.53, "slope_cm-1_per_GPa": 6.0, "kinetic_energy_and_motion": "O 95%; bends SO₄ groups"}, {"frequency_cm-1": 457, "symmetry": "Ag", "allowed_in": "Raman", "gruneisen_parameter": 0.49, "slope_cm-1_per_GPa": 5.5, "kinetic_energy_and_motion": "O 97%; bends SO₄ groups"}, {"frequency_cm-1": 459, "symmetry": "Ag", "allowed_in": "Raman", "gruneisen_parameter": 0.4, "slope_cm-1_per_GPa": 4.5, "kinetic_energy_and_motion": "O 95%; bends SO₄ groups"}, {"frequency_cm-1": 466, "symmetry": "Ag", "allowed_in": "Raman", "gruneisen_parameter": 0.62, "slope_cm-1_per_GPa": 7.1, "kinetic_energy_and_motion": "O 95%; bends SO₄ groups"}, {"frequency_cm-1": 472, "symmetry": "Au", "allowed_in": "infrared", "gruneisen_parameter": 0.59, "slope_cm-1_per_GPa": 6.8, "kinetic_energy_and_motion": "O 84%, Ti 15%; bends SO₄ groups"}, {"frequency_cm-1": 583, "symmetry": "Au", "allowed_in": "infrared", "gruneisen_parameter": 0.17, "slope_cm-1_per_GPa": 2.4, "kinetic_energy_and_motion": "O 68%, S 31%; bends SO₄ groups"}, {"frequency_cm-1": 585, "symmetry": "Ag", "allowed_in": "Raman", "gruneisen_parameter": -0.06, "slope_cm-1_per_GPa": -0.8, "kinetic_energy_and_motion": "O 69%, S 30%; bends SO₄ groups"}, {"frequency_cm-1": 591, "symmetry": "Ag", "allowed_in": "Raman", "gruneisen_parameter": 0.37, "slope_cm-1_per_GPa": 5.4, "kinetic_energy_and_motion": "O 71%, S 29%; bends SO₄ groups"}, {"frequency_cm-1": 594, "symmetry": "Au", "allowed_in": "infrared", "gruneisen_parameter": 0.15, "slope_cm-1_per_GPa": 2.2, "kinetic_energy_and_motion": "O 68%, S 31%; bends SO₄ groups"}, {"frequency_cm-1": 602, "symmetry": "Au", "allowed_in": "infrared", "gruneisen_parameter": 0.38, "slope_cm-1_per_GPa": 5.7, "kinetic_energy_and_motion": "O 67%, S 29%; bends SO₄ groups"}, {"frequency_cm-1": 606, "symmetry": "Ag", "allowed_in": "Raman", "gruneisen_parameter": 0.22, "slope_cm-1_per_GPa": 3.3, "kinetic_energy_and_motion": "O 71%, S 29%; bends SO₄ groups"}, {"frequency_cm-1": 606, "symmetry": "Au", "allowed_in": "infrared", "gruneisen_parameter": 0.36, "slope_cm-1_per_GPa": 5.3, "kinetic_energy_and_motion": "O 68%, S 30%; bends SO₄ groups"}, {"frequency_cm-1": 615, "symmetry": "Au", "allowed_in": "infrared", "gruneisen_parameter": 0.19, "slope_cm-1_per_GPa": 2.9, "kinetic_energy_and_motion": "O 66%, S 29%; bends SO₄ groups"}, {"frequency_cm-1": 616, "symmetry": "Ag", "allowed_in": "Raman", "gruneisen_parameter": 0.41, "slope_cm-1_per_GPa": 6.3, "kinetic_energy_and_motion": "O 72%, S 24%; bends SO₄ groups"}, {"frequency_cm-1": 619, "symmetry": "Au", "allowed_in": "infrared", "gruneisen_parameter": 0.21, "slope_cm-1_per_GPa": 3.3, "kinetic_energy_and_motion": "O 69%, S 28%; bends SO₄ groups"}, {"frequency_cm-1": 623, "symmetry": "Ag", "allowed_in": "Raman", "gruneisen_parameter": 0.4, "slope_cm-1_per_GPa": 6.1, "kinetic_energy_and_motion": "O 71%, S 23%; bends SO₄ groups"}, {"frequency_cm-1": 630, "symmetry": "Ag", "allowed_in": "Raman", "gruneisen_parameter": 0.24, "slope_cm-1_per_GPa": 3.7, "kinetic_energy_and_motion": "O 69%, S 25%; bends SO₄ groups"}, {"frequency_cm-1": 653, "symmetry": "Au", "allowed_in": "infrared", "gruneisen_parameter": 0.15, "slope_cm-1_per_GPa": 2.5, "kinetic_energy_and_motion": "O 69%, S 31%; bends SO₄ groups"}, {"frequency_cm-1": 653, "symmetry": "Ag", "allowed_in": "Raman", "gruneisen_parameter": -0.02, "slope_cm-1_per_GPa": -0.4, "kinetic_energy_and_motion": "O 71%, S 27%; bends SO₄ groups"}, {"frequency_cm-1": 655, "symmetry": "Ag", "allowed_in": "Raman", "gruneisen_parameter": 0.14, "slope_cm-1_per_GPa": 2.2, "kinetic_energy_and_motion": "O 70%, S 27%; bends SO₄ groups"}, {"frequency_cm-1": 671, "symmetry": "Au", "allowed_in": "infrared", "gruneisen_parameter": 0.15, "slope_cm-1_per_GPa": 2.4, "kinetic_energy_and_motion": "O 70%, S 24%; bends SO₄ groups"}, {"frequency_cm-1": 673, "symmetry": "Au", "allowed_in": "infrared", "gruneisen_parameter": 0.25, "slope_cm-1_per_GPa": 4.1, "kinetic_energy_and_motion": "O 72%, S 24%; bends SO₄ groups"}, {"frequency_cm-1": 679, "symmetry": "Ag", "allowed_in": "Raman", "gruneisen_parameter": 0.25, "slope_cm-1_per_GPa": 4.1, "kinetic_energy_and_motion": "O 71%, S 23%; bends SO₄ groups"}, {"frequency_cm-1": 1008, "symmetry": "Ag", "allowed_in": "Raman", "gruneisen_parameter": null, "slope_cm-1_per_GPa": null, "kinetic_energy_and_motion": "O 56%, S 44%; stretches S–O antisymmetrically"}, {"frequency_cm-1": 1034, "symmetry": "Au", "allowed_in": "infrared", "gruneisen_parameter": null, "slope_cm-1_per_GPa": null, "kinetic_energy_and_motion": "O 70%, S 29%; stretches S–O antisymmetrically"}, {"frequency_cm-1": 1048, "symmetry": "Au", "allowed_in": "infrared", "gruneisen_parameter": 0.23, "slope_cm-1_per_GPa": 5.9, "kinetic_energy_and_motion": "O 70%, S 30%; stretches S–O antisymmetrically"}, {"frequency_cm-1": 1049, "symmetry": "Ag", "allowed_in": "Raman", "gruneisen_parameter": 0.19, "slope_cm-1_per_GPa": 5.0, "kinetic_energy_and_motion": "O 68%, S 32%; stretches S–O antisymmetrically"}, {"frequency_cm-1": 1059, "symmetry": "Ag", "allowed_in": "Raman", "gruneisen_parameter": 0.0, "slope_cm-1_per_GPa": 0.1, "kinetic_energy_and_motion": "O 93%; stretches S–O"}, {"frequency_cm-1": 1061, "symmetry": "Au", "allowed_in": "infrared", "gruneisen_parameter": 0.01, "slope_cm-1_per_GPa": 0.2, "kinetic_energy_and_motion": "O 90%; stretches S–O"}, {"frequency_cm-1": 1063, "symmetry": "Au", "allowed_in": "infrared", "gruneisen_parameter": 0.25, "slope_cm-1_per_GPa": 6.6, "kinetic_energy_and_motion": "O 86%; stretches S–O"}, {"frequency_cm-1": 1063, "symmetry": "Ag", "allowed_in": "Raman", "gruneisen_parameter": 0.15, "slope_cm-1_per_GPa": 4.0, "kinetic_energy_and_motion": "O 87%; stretches S–O"}, {"frequency_cm-1": 1075, "symmetry": "Au", "allowed_in": "infrared", "gruneisen_parameter": -0.01, "slope_cm-1_per_GPa": -0.3, "kinetic_energy_and_motion": "O 67%, S 33%; stretches S–O antisymmetrically"}, {"frequency_cm-1": 1076, "symmetry": "Ag", "allowed_in": "Raman", "gruneisen_parameter": 0.0, "slope_cm-1_per_GPa": -0.1, "kinetic_energy_and_motion": "O 89%; stretches S–O"}, {"frequency_cm-1": 1079, "symmetry": "Ag", "allowed_in": "Raman", "gruneisen_parameter": 0.3, "slope_cm-1_per_GPa": 8.0, "kinetic_energy_and_motion": "O 67%, S 33%; stretches S–O antisymmetrically"}, {"frequency_cm-1": 1083, "symmetry": "Au", "allowed_in": "infrared", "gruneisen_parameter": 0.09, "slope_cm-1_per_GPa": 2.4, "kinetic_energy_and_motion": "O 74%, S 26%; stretches S–O"}, {"frequency_cm-1": 1091, "symmetry": "Au", "allowed_in": "infrared", "gruneisen_parameter": null, "slope_cm-1_per_GPa": null, "kinetic_energy_and_motion": "O 65%, S 34%; stretches S–O antisymmetrically"}, {"frequency_cm-1": 1107, "symmetry": "Ag", "allowed_in": "Raman", "gruneisen_parameter": 0.17, "slope_cm-1_per_GPa": 4.7, "kinetic_energy_and_motion": "O 60%, S 40%; stretches S–O antisymmetrically"}, {"frequency_cm-1": 1114, "symmetry": "Au", "allowed_in": "infrared", "gruneisen_parameter": -0.11, "slope_cm-1_per_GPa": -3.0, "kinetic_energy_and_motion": "O 57%, S 42%; stretches S–O antisymmetrically"}, {"frequency_cm-1": 1115, "symmetry": "Ag", "allowed_in": "Raman", "gruneisen_parameter": 0.14, "slope_cm-1_per_GPa": 3.9, "kinetic_energy_and_motion": "O 59%, S 41%; stretches S–O antisymmetrically"}, {"frequency_cm-1": 1126, "symmetry": "Au", "allowed_in": "infrared", "gruneisen_parameter": 0.12, "slope_cm-1_per_GPa": 3.3, "kinetic_energy_and_motion": "O 61%, S 39%; stretches S–O antisymmetrically"}, {"frequency_cm-1": 1139, "symmetry": "Ag", "allowed_in": "Raman", "gruneisen_parameter": null, "slope_cm-1_per_GPa": null, "kinetic_energy_and_motion": "O 58%, S 42%; stretches S–O antisymmetrically"}, {"frequency_cm-1": 1145, "symmetry": "Ag", "allowed_in": "Raman", "gruneisen_parameter": 0.1, "slope_cm-1_per_GPa": 2.7, "kinetic_energy_and_motion": "O 60%, S 40%; stretches S–O antisymmetrically"}, {"frequency_cm-1": 1159, "symmetry": "Au", "allowed_in": "infrared", "gruneisen_parameter": 0.06, "slope_cm-1_per_GPa": 1.8, "kinetic_energy_and_motion": "O 59%, S 41%; stretches S–O antisymmetrically"}, {"frequency_cm-1": 1169, "symmetry": "Ag", "allowed_in": "Raman", "gruneisen_parameter": 0.16, "slope_cm-1_per_GPa": 4.5, "kinetic_energy_and_motion": "O 58%, S 42%; stretches S–O antisymmetrically"}, {"frequency_cm-1": 1237, "symmetry": "Au", "allowed_in": "infrared", "gruneisen_parameter": -0.07, "slope_cm-1_per_GPa": -2.0, "kinetic_energy_and_motion": "O 62%, S 38%; stretches S–O antisymmetrically"}, {"frequency_cm-1": 1267, "symmetry": "Au", "allowed_in": "infrared", "gruneisen_parameter": 0.06, "slope_cm-1_per_GPa": 1.7, "kinetic_energy_and_motion": "O 61%, S 39%; stretches S–O antisymmetrically"}, {"frequency_cm-1": 1268, "symmetry": "Ag", "allowed_in": "Raman", "gruneisen_parameter": 0.03, "slope_cm-1_per_GPa": 0.9, "kinetic_energy_and_motion": "O 60%, S 40%; stretches S–O antisymmetrically"}], "bulk_modulus_GPa": 41, "percent_change_of_axes_for_1_percent_of_volume": {"a": 0.51, "b": 0.34, "c": 0.31}}, "ground_state": {"method": "r²SCAN+U", "program": "dft", "energy_above_hull_meV_per_atom": 9, "magnetic_order": "ferromagnetic", "kind_of_order_is_decided_in_this_method": false}, "notes_on_the_results": {"notes": ["Those differ slightly, which adds to the error of any difference between the runs, and can by itself fail a check.", "The lines at 50, 70, 81, 102, 109, 109, 126, 129, 130, 147, 161, 177, 187, 237, 1008, 1034, 1091 and 1139 cm⁻¹ move too unevenly on the two sides to have a single slope. Squeezing and stretching give Grüneisen parameters of 11.76 and −16.43 at 50 cm⁻¹; 1.36 and −2.26 at 70 cm⁻¹; 3.08 and −0.67 at 81 cm⁻¹; 0.54 and −2.24 at 102 cm⁻¹; 0.91 and −0.87 at 109 cm⁻¹; 1.80 and −0.84 at 109 cm⁻¹; 2.97 and 1.64 at 126 cm⁻¹; 0.99 and −0.27 at 129 cm⁻¹; 3.00 and 0.44 at 130 cm⁻¹; 1.78 and −0.39 at 147 cm⁻¹; −1.17 and −3.63 at 161 cm⁻¹; 1.92 and 0.55 at 177 cm⁻¹; 1.80 and 0.93 at 187 cm⁻¹; −0.19 and 0.59 at 237 cm⁻¹; 0.02 and −0.62 at 1008 cm⁻¹; 0.10 and −0.27 at 1034 cm⁻¹; −0.30 and −0.14 at 1091 cm⁻¹; −0.53 and −0.23 at 1139 cm⁻¹. Any other figure for such a line is the mean of the two sides', and counts as no value.", "A separate calculation of its harmonic spectrum, by frozen waves, found no imaginary mode at its own wavevectors.", "The remaining notes are on the crystal's structure and ground state.", "The crystal's relaxation began in space group R-3 with 34 atoms in the primitive cell, and didn't keep that symmetry.", "The magnetic order is undecided, since the lowest states are too close to rank with confidence.", "The gap depends on the order: in r²SCAN+U and on the same k-points, another state, with opposed spins and no net moment, has a gap that is 0.07 eV wider."]}, "run_times": {"this_property": ["r²SCAN+U relaxation in a fixed cell, 11 runs (34 atoms, 100 k-points, spin-polarised): from 3.0 min (5 steps) to 11 min (7 steps) on 16 vCPUs, summing to 50 min.", "r²SCAN+U finite-difference Γ-point phonons with their ground state, 2 runs (34 atoms, 48 k-points, spin-polarised): 2.8 to 3.1 h each on 16 vCPUs (Intel Xeon).", "r²SCAN+U finite-difference Γ-point phonons with their ground state (34 atoms, 48 k-points, spin-polarised): 44 min on 16 vCPUs (AMD EPYC).", "Together these used 119 vCPU-hours."]}}